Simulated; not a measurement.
{"molecule": "CrO2H2", "what": "How dihydridodioxochromium ionises, takes up an electron and breaks into ions, in the gas", "formula": "H2CrO2", "about": "Each species is calculated as one molecule in vacuum, in its lowest form found. Molecules are chosen to fill series, and some have never been made.", "series": ["The ions of MO2H2, in the gas", "The ions of CrO2X2, in the gas", "Ions by the loss of O from MO2H2, in the gas", "Ions by the loss of O from CrO2X2, in the gas", "Ions by the loss of H from MO2H2, in the gas", "Ions by the loss of X from CrO2X2, in the gas"], "method": {"program": "PySCF 2.15.1, with density fitting. Our own code converges most of its orbitals, by direct minimisation, moves the atoms, and does some of its sums in a faster order.", "structures": "Relaxed in ωB97X-D3(BJ) and def2-TZVP (def2-SVP on C and H past 12 atoms), with core potentials beyond Kr, and with diffuse s and p functions for an anion. Differences of its forces gave the harmonic vibrations. Hirshfeld's charges and spins rest on spherical, spin-restricted Hartree–Fock atoms in their ground configurations, with fractional fillings.", "search": "A neutral's shapes, conformers and spins were searched with the learned potential OrbMol-v2, and then with DFT. Each ion was relaxed in its likely spins, first in def2-SVP, from the neutral's structure, from forms that the potential proposed and, with up to 8 atoms, from stretched and bent ones. It's the lowest form that any start reached, even if its bonds changed. Other isomers weren't searched for, and may lie lower.", "energies": "Differences of single points on those structures, with all electrons and scalar relativity (X2C), in x2c-TZVPPall with diffuse s, p and d functions (on H, x2c-TZVPall with a diffuse s). Each electronic state is the lowest found in ωB97X-D3(BJ), and the other methods start from it. Open shells are unrestricted, and so is a singlet where that was found to lower it. The main method is ωB97M-V, whose VV10 term is added after convergence, and B2GP-PLYP is a double hybrid. Each species has the spin that is lowest in ωB97M-V, unless all three other functionals put another lower. PBE0, and r²SCAN more so, tend to spread a hole or an extra electron too widely, which makes such ions too stable. An anion counts only if it holds its electron, in ωB97M-V and at its own structure, since the energy of one that doesn't depends on the basis.", "CCSD(T)": "On BHandHLYP's determinant of the same state, in x2c-QZVPPall with diffuse s to f functions (on H, x2c-TZVPPall with diffuse s and p). The empty orbitals are cut to the natural ones with fillings over about 10⁻⁴, and MP2 adds the rest. The valence is correlated, with the outer core of groups 1 to 12 and the filled d shell of groups 13 and 14. It isn't extrapolated to a complete basis.", "shared_terms": "Every method's value includes the same spin–orbit shift, from two-component X2C with Boettger's screening, in a split-valence basis, with 30% exact and 70% non-collinear Slater exchange, whose spin part is scaled where a transition metal's spin would otherwise change. In tests that scaling itself lowered a state by up to 0.14 eV (2% of an ionisation energy), and which states had it isn't recorded. The shift can also miss much of a degenerate level's lowering, which matters most in small radicals of heavy metals. Adiabatic values and thresholds are for 0 K, with the same unscaled zero-point energies. Vertical ones have none. An affinity is positive where the anion lies below the neutral.", "neutrals_whose_search_was_refined_in_PBE0-D3(BJ)_in_dft": ["CrO2H2", "CrO2H"]}, "checks_against_measurements": ["On 24 measured vertical ionisation energies of transition metals' compounds (d⁰ and d¹⁰ halides and oxides, metallocenes and two carbonyls), ωB97M-V is off by a mean of 0.22 eV (2.3%), which passes the limit of 5% that was set beforehand, as do its trends. It had no case like this one, so this counts as unchecked.", "On 23 measured adiabatic ionisation energies of transition metals' compounds (small oxides, carbonyls, Cp compounds and three monofluorides), ωB97M-V is off by a mean of 0.22 eV (2.9%), which passes the limit of 5% that was set beforehand, as do its trends. It had no case like this one, so this counts as unchecked.", "On 36 measured adiabatic electron affinities of transition metals' compounds (mostly oxides and carbonyls, with only two halides), ωB97M-V is off by a mean of 0.20 eV (9.8%), which passes the limit of 12% that was set beforehand, as do its trends. It had no case like this one, so this counts as unchecked.", "On 14 measured vertical detachment energies (two thirds of them of metal halides' closed-shell anions), ωB97M-V is off by a mean of 0.13 eV (2.7%), but that is too few to judge. It gave no value for 1 more. Its mean signed error is -2.0%, and its largest is 0.22 eV. Its differences between related molecules are 17% off, and 5 of the 5 that are clearly not zero have the right sign. The other methods' mean errors are PBE0-D3(BJ) 11.1% on 14, r²SCAN-D4 15.0% on 14, B2GP-PLYP-D3(BJ) 5.4% on 14, CCSD(T) 1.2% on 14.", "On 16 measured thresholds of dissociative ionisation (of halomethanes, three hydrides and three carbonyls), ωB97M-V is off by a mean of 0.25 eV (2.1%), which passes the limit of 3% that was set beforehand, as do its trends. It had no case like this one, so this counts as unchecked.", "Vertical affinities and the other thresholds have no check of their own."], "check_of_the_search": "120 of these molecules, of up to 25 atoms, were drawn at random and calculated again from other starts, with twice the search. Of 63 main-group ones, 59 kept their ionisation energies and adiabatic affinity within 0.05 eV (about 0.5% of an ionisation energy), and in 1 a value changed by over 0.2 eV or only one search found the ion. Of 57 with a transition metal, 54 kept their ionisation energies and adiabatic affinity within 0.05 eV (about 0.5% of an ionisation energy), and in none a value changed by over 0.2 eV or only one search found the ion.", "check_in_a_second_code": "Psi4 1.11 repeated ωB97M-V's single points for 56 small molecules drawn at random, from its own first guess and with no search for the electronic state. Of 99 adiabatic ionisation energies and affinities, 88 agree within 0.02 eV (about 0.2% of an ionisation energy, or 1% of an affinity), and 9 differ by over 0.1 eV. In 8 of those Psi4's total energies are the higher, as they would be if it stopped in a higher state. The median difference is 0.3 meV. ", "doubts": ["Some of these results are doubtful; see the notes after them."], "ionisation": {"vertical_ionisation_energy": {"eV": {"ωB97M-V": 12.09, "PBE0-D3(BJ)": 11.98, "r²SCAN-D4": 12.04, "B2GP-PLYP-D3(BJ)": 14.3, "CCSD(T)": 12.46}, "agreement": "They agree on its sign, and span 2.32 eV (19% of ωB97M-V's).", "of_which_eV": {"spin–orbit": 0.0}}, "the_orbital_that_is_emptied_in_ωB97M-V": {"percent_on": {"O 2p": 98}, "rms_radius_Å": 1.5, "without_that_electron_it_is_a": "doublet"}, "notes": ["CrO2H2⁺ has 1 stretched or broken Cr–H bond (2.50 Å) and 1 new O–H contact at a bonding distance (0.97 Å).", "A spectrum is unlikely to show the adiabatic value, since that form is so unlike the neutral, and a barrier may lie between them.", "In the search's def2-SVP, the lowest form with the neutral's bonds is a doublet 4.4 eV higher, which may not be a minimum."]}, "attachment": {"vertical_electron_affinity": {"eV": {"ωB97M-V": 2.8, "PBE0-D3(BJ)": 2.72, "r²SCAN-D4": 2.41, "B2GP-PLYP-D3(BJ)": 1.67, "CCSD(T)": 2.37}, "agreement": "They agree on its sign, and span 1.13 eV (40% of ωB97M-V's).", "of_which_eV": {"spin–orbit": 0.0}}, "adiabatic_electron_affinity": {"eV": {"ωB97M-V": 3.39, "PBE0-D3(BJ)": 3.33, "r²SCAN-D4": 3.03, "B2GP-PLYP-D3(BJ)": 2.23, "CCSD(T)": 3.04}, "agreement": "They agree on its sign, and span 1.16 eV (34% of ωB97M-V's).", "of_which_eV": {"zero-point": 0.06, "spin–orbit": 0.0}}, "anion's_vertical_detachment_energy": {"eV": {"ωB97M-V": 3.77, "PBE0-D3(BJ)": 3.72, "r²SCAN-D4": 3.37, "B2GP-PLYP-D3(BJ)": 2.53, "CCSD(T)": 3.26}, "agreement": "They agree on its sign, and span 1.24 eV (33% of ωB97M-V's).", "of_which_eV": {"spin–orbit": 0.0}}, "the_ion's_relaxation_from_the_neutral's_structure_in_ωB97M-V_eV": -0.53, "the_extra_electron's_orbital_in_the_relaxed_anion_in_ωB97M-V": {"percent_on": {"Cr 3d": 78, "O 2p": 16, "beyond the free atoms' filled and partly filled shells": 4}, "rms_radius_Å": 1.1, "without_that_electron_it_is_a": "singlet"}}, "breaking": {"a_threshold_is": "The least energy that an electron has to bring, for two parts at rest in their lowest forms. An ion can appear later than that, since no barrier or rate of breaking is calculated, and attachment happens only at the molecule's resonances, which aren't calculated either. A negative threshold means that the step gives out energy. To break a bond into neutrals or an ion pair, an electron usually has to excite the molecule first, which can take several eV more than the energy given. Only the breaks that are listed were calculated, and another, such as one within a ligand or the loss of H2 or HX, may need less.", "breaks": [{"parts": [{"species": "Cr(O)H2", "name": "dihydridooxochromium", "spins": {"Cr(O)H2": "triplet", "Cr(O)H2⁺": "quartet", "Cr(O)H2⁻": "quartet"}, "in_ωB97M-V_eV": {"adiabatic ionisation energy, to Cr(O)H2⁺ (rearranged)": 8.01, "adiabatic electron affinity": 2.13}, "notes": ["Cr(O)H2⁺ has 1 new H–H contact at a bonding distance (0.77 Å).", "In the search's def2-SVP, the lowest form with the neutral's bonds is a doublet 2.9 eV higher, which may not be a minimum."]}, {"species": "O", "name": "oxygen atom", "spins": {"O": "triplet", "O⁺": "quartet", "O⁻": "doublet"}, "in_ωB97M-V_eV": {"adiabatic ionisation energy": 13.79, "adiabatic electron affinity": 1.47}}], "thresholds": [{"bond dissociation energy at 0 K": "CrO2H2 → Cr(O)H2 + O", "eV": {"ωB97M-V": 4.43, "PBE0-D3(BJ)": 4.46, "r²SCAN-D4": 5.46, "B2GP-PLYP-D3(BJ)": 6.17, "CCSD(T)": 5.37}, "agreement": "They agree on its sign, and span 1.74 eV (39% of ωB97M-V's).", "of_which_eV": {"zero-point": -0.2, "spin–orbit": 0.0}}, {"dissociative ionisation": "e⁻ + CrO2H2 → Cr(O)H2⁺ (rearranged) + O + 2 e⁻", "eV": {"ωB97M-V": 12.44, "PBE0-D3(BJ)": 12.47, "r²SCAN-D4": 13.79, "B2GP-PLYP-D3(BJ)": 14.87, "CCSD(T)": 13.57}, "of_which_eV": {"zero-point": -0.14, "spin–orbit": 0.0}}, {"dissociative ionisation": "e⁻ + CrO2H2 → Cr(O)H2 + O⁺ + 2 e⁻", "eV": {"ωB97M-V": 18.22, "PBE0-D3(BJ)": 18.29, "r²SCAN-D4": 19.15, "B2GP-PLYP-D3(BJ)": 19.82, "CCSD(T)": 18.87}, "of_which_eV": {"zero-point": -0.2, "spin–orbit": 0.0}}, {"dissociative attachment": "e⁻ + CrO2H2 → Cr(O)H2⁻ + O", "eV": {"ωB97M-V": 2.31, "PBE0-D3(BJ)": 2.4, "r²SCAN-D4": 3.53, "B2GP-PLYP-D3(BJ)": 4.38, "CCSD(T)": 3.45}, "agreement": "They agree on its sign, and span 2.07 eV (90% of ωB97M-V's).", "of_which_eV": {"zero-point": -0.25, "spin–orbit": 0.0}, "dissociation_energy_of_CrO2H2⁻_into_these_in_ωB97M-V_eV": 5.7}, {"dissociative attachment": "e⁻ + CrO2H2 → Cr(O)H2 + O⁻", "eV": {"ωB97M-V": 2.96, "PBE0-D3(BJ)": 3.1, "r²SCAN-D4": 3.97, "B2GP-PLYP-D3(BJ)": 4.8, "CCSD(T)": 3.98}, "agreement": "They agree on its sign, and span 1.84 eV (62% of ωB97M-V's).", "of_which_eV": {"zero-point": -0.2, "spin–orbit": 0.0}, "dissociation_energy_of_CrO2H2⁻_into_these_in_ωB97M-V_eV": 6.36}, {"ion pair": "e⁻ + CrO2H2 → Cr(O)H2⁺ (rearranged) + O⁻ + e⁻", "eV": {"ωB97M-V": 10.97, "PBE0-D3(BJ)": 11.11, "r²SCAN-D4": 12.31, "B2GP-PLYP-D3(BJ)": 13.5, "CCSD(T)": 12.18}, "agreement": "They agree on its sign, and span 2.53 eV (23% of ωB97M-V's).", "of_which_eV": {"zero-point": -0.14, "spin–orbit": 0.0}}]}, {"parts": [{"species": "CrO2H", "name": "hydridodioxochromium", "spins": {"CrO2H": "doublet", "CrO2H⁺": "triplet", "CrO2H⁻": "triplet"}, "in_ωB97M-V_eV": {"adiabatic ionisation energy, to CrO2H⁺ (rearranged)": 7.05, "adiabatic electron affinity": 3.19}, "notes": ["CrO2H⁺ has 1 stretched or broken Cr–H bond (2.56 Å) and 1 new O–H contact at a bonding distance (0.97 Å).", "In the search's def2-SVP, the lowest form with the neutral's bonds is a singlet 3.5 eV higher, which may not be a minimum."]}, {"species": "H", "name": "hydrogen atom", "spins": {"H": "doublet", "H⁺": "singlet", "H⁻": "singlet"}, "in_ωB97M-V_eV": {"adiabatic ionisation energy": 13.45, "adiabatic electron affinity": 0.76}}], "thresholds": [{"bond dissociation energy at 0 K": "CrO2H2 → CrO2H + H", "eV": {"ωB97M-V": 2.1, "PBE0-D3(BJ)": 2.01, "r²SCAN-D4": 2.34, "B2GP-PLYP-D3(BJ)": 4.46, "CCSD(T)": 2.42}, "agreement": "They agree on its sign, and span 2.45 eV (117% of ωB97M-V's).", "of_which_eV": {"zero-point": -0.22, "spin–orbit": 0.0}}, {"dissociative ionisation": "e⁻ + CrO2H2 → CrO2H⁺ (rearranged) + H + 2 e⁻", "eV": {"ωB97M-V": 9.16, "PBE0-D3(BJ)": 9.1, "r²SCAN-D4": 10.07, "B2GP-PLYP-D3(BJ)": 10.86, "CCSD(T)": 9.95}, "of_which_eV": {"zero-point": -0.13, "spin–orbit": 0.0}}, {"dissociative ionisation": "e⁻ + CrO2H2 → CrO2H + H⁺ + 2 e⁻", "eV": {"ωB97M-V": 15.55, "PBE0-D3(BJ)": 15.64, "r²SCAN-D4": 15.95, "B2GP-PLYP-D3(BJ)": 18.04, "CCSD(T)": 16.02}, "of_which_eV": {"zero-point": -0.22, "spin–orbit": 0.0}}, {"dissociative attachment": "e⁻ + CrO2H2 → CrO2H⁻ + H", "eV": {"ωB97M-V": -1.09, "PBE0-D3(BJ)": -1.12, "r²SCAN-D4": -0.45, "B2GP-PLYP-D3(BJ)": 0.32, "CCSD(T)": -0.49}, "agreement": "They disagree on its sign, and span 1.44 eV (132% of ωB97M-V's).", "of_which_eV": {"zero-point": -0.28, "spin–orbit": 0.0}, "dissociation_energy_of_CrO2H2⁻_into_these_in_ωB97M-V_eV": 2.3}, {"dissociative attachment": "e⁻ + CrO2H2 → CrO2H + H⁻", "eV": {"ωB97M-V": 1.34, "PBE0-D3(BJ)": 1.42, "r²SCAN-D4": 1.66, "B2GP-PLYP-D3(BJ)": 3.95, "CCSD(T)": 1.69}, "agreement": "They agree on its sign, and span 2.61 eV (195% of ωB97M-V's).", "of_which_eV": {"zero-point": -0.22, "spin–orbit": 0.0}, "dissociation_energy_of_CrO2H2⁻_into_these_in_ωB97M-V_eV": 4.73}, {"ion pair": "e⁻ + CrO2H2 → CrO2H⁺ (rearranged) + H⁻ + e⁻", "eV": {"ωB97M-V": 8.39, "PBE0-D3(BJ)": 8.51, "r²SCAN-D4": 9.39, "B2GP-PLYP-D3(BJ)": 10.35, "CCSD(T)": 9.23}, "agreement": "They agree on its sign, and span 1.96 eV (23% of ωB97M-V's).", "of_which_eV": {"zero-point": -0.13, "spin–orbit": 0.0}}]}], "notes": ["In ωB97M-V the lowest dissociative ionisation here is e⁻ + CrO2H2 → CrO2H⁺ (rearranged) + H + 2 e⁻, at 9.16 eV. It's the lowest in the other methods too.", "Of the thresholds given, the lowest whose ion keeps its own bonds is e⁻ + CrO2H2 → CrO2H + H⁺ + 2 e⁻, at 15.55 eV.", "In ωB97M-V the lowest dissociative attachment here is e⁻ + CrO2H2 → CrO2H⁻ + H, at -1.09 eV. It's the lowest in the other methods too."]}, "structures": [{"species": "CrO2H2", "spin": "singlet", "in_ωB97X-D3(BJ)": {"parts": [{"part": "Cr", "count": 1, "Hirshfeld_charge_e": 0.7}, {"part": "O", "count": 2, "distances_Å": {"Cr–O": 1.533}, "Hirshfeld_charge_e": -0.27}, {"part": "H", "count": 2, "distances_Å": {"Cr–H": 1.568}, "Hirshfeld_charge_e": -0.08}], "angles_degrees": {"H–Cr–H": [124], "H–Cr–O": [105], "O–Cr–O": [112]}, "zero_point_energy_eV": 0.58, "harmonic_wavenumbers_cm⁻¹": "412 475 676 698 702 1175 1179 2013 2022", "atoms_Å": "Cr 0.000 0.000 0.000; O -0.200 1.091 -1.058; O 0.781 0.516 1.214; H 0.938 -1.062 -0.671; H -1.438 -0.321 0.538"}}, {"species": "CrO2H2⁺", "spin": "doublet", "⟨S²⟩_in_ωB97M-V": 0.78, "starts_relaxed": {"by the learned potential": 22, "by DFT": 10}, "in_ωB97X-D3(BJ)": {"parts": [{"part": "Cr", "count": 1, "Hirshfeld_charge_e": 1.07, "Hirshfeld_spin": 1.13}, {"part": "O", "count": 1, "distances_Å": {"Cr–O": 1.498}, "Hirshfeld_charge_e": -0.12, "Hirshfeld_spin": -0.15}, {"part": "O", "count": 1, "distances_Å": {"Cr–O": 1.67}, "Hirshfeld_charge_e": -0.24, "Hirshfeld_spin": 0.05}, {"part": "H", "count": 1, "distances_Å": {"Cr–H": 1.531}, "Hirshfeld_charge_e": 0.02, "Hirshfeld_spin": -0.03}, {"part": "H", "count": 1, "distances_Å": {"Cr–H": 2.496}, "Hirshfeld_charge_e": 0.27, "Hirshfeld_spin": 0.0}], "angles_degrees": {"H–Cr–H": [95], "H–Cr–O": [14, 95, 97, 104], "O–Cr–O": [118]}, "zero_point_energy_eV": 0.65, "harmonic_wavenumbers_cm⁻¹": "258 334 521 644 750 917 1224 2062 3778", "atoms_Å": "Cr 0.000 0.000 0.000; O 0.148 0.829 -1.239; O -0.552 0.762 1.380; H 1.488 0.029 0.359; H -0.666 1.653 1.747"}}, {"species": "CrO2H2⁻", "spin": "doublet", "⟨S²⟩_in_ωB97M-V": 0.77, "starts_relaxed": {"by the learned potential": 22, "by DFT": 9}, "in_ωB97X-D3(BJ)": {"parts": [{"part": "Cr", "count": 1, "Hirshfeld_charge_e": 0.36, "Hirshfeld_spin": 1.08}, {"part": "O", "count": 2, "distances_Å": {"Cr–O": 1.589}, "Hirshfeld_charge_e": -0.49, "Hirshfeld_spin": -0.04}, {"part": "H", "count": 2, "distances_Å": {"Cr–H": 1.601}, "Hirshfeld_charge_e": -0.19, "Hirshfeld_spin": 0.0}], "angles_degrees": {"H–Cr–H": [94], "H–Cr–O": [108, 109], "O–Cr–O": [125]}, "zero_point_energy_eV": 0.522, "harmonic_wavenumbers_cm⁻¹": "343 354 599 676 682 1043 1065 1806 1855", "atoms_Å": "Cr 0.000 0.000 0.000; O -0.245 1.040 -1.176; O 0.771 0.328 1.350; H 0.618 -1.339 -0.625; H -1.399 -0.685 0.371"}}], "notes_on_the_results": {"doubts": ["ωB97M-V is 1.21 eV from CCSD(T) for e⁻ + CrO2H2 → Cr(O)H2⁺ (rearranged) + O⁻ + e⁻ (and over 0.35 eV for the adiabatic electron affinity, the vertical ionisation energy, the vertical electron affinity, the anion's vertical detachment energy, the adiabatic ionisation energy and 10 more thresholds), so the main value is unsure.", "CCSD(T) is unsure, since its triples move it by 2.07 eV for e⁻ + CrO2H2 → Cr(O)H2⁺ (rearranged) + O + 2 e⁻ (and over 0.6 eV for the anion's vertical detachment energy, the adiabatic ionisation energy and 8 more thresholds).", "The double hybrid lies 2.29 eV outside the other functionals' range for e⁻ + CrO2H2 → CrO2H + H⁻ (and over 0.6 eV for the vertical electron affinity, the adiabatic electron affinity, the anion's vertical detachment energy, the adiabatic ionisation energy, the vertical ionisation energy and 11 more thresholds). Either side may be wrong, as where one determinant describes a species badly.", "In the reference determinant of CCSD(T), CrO2H2⁺ is a mixture of spins (⟨S²⟩ is 0.93, against 0.75 for a pure doublet), which makes CCSD(T) and B2GP-PLYP-D3(BJ) less sure.", "In the reference determinant of B2GP-PLYP-D3(BJ), CrO2H2⁻ is a mixture of spins (⟨S²⟩ is 0.97, against 0.75 for a pure doublet), which makes B2GP-PLYP-D3(BJ) less sure.", "In the reference determinant of CCSD(T), Cr(O)H2 is a mixture of spins (⟨S²⟩ is 2.17, against 2.00 for a pure triplet), which makes CCSD(T) and B2GP-PLYP-D3(BJ) less sure.", "In the reference determinant of CCSD(T), Cr(O)H2⁺ is a mixture of spins (⟨S²⟩ is 4.11, against 3.75 for a pure quartet), which makes CCSD(T) and B2GP-PLYP-D3(BJ) less sure.", "In the reference determinant of B2GP-PLYP-D3(BJ), CrO2H is a mixture of spins (⟨S²⟩ is 1.63, against 0.75 for a pure doublet), which makes B2GP-PLYP-D3(BJ) less sure.", "In the reference determinant of CCSD(T), CrO2H⁺ is a mixture of spins (⟨S²⟩ is 2.19, against 2.00 for a pure triplet), which makes CCSD(T) and B2GP-PLYP-D3(BJ) less sure.", "In the reference determinant of CCSD(T), CrO2H2⁺ at the neutral's structure is a mixture of spins (⟨S²⟩ is 1.18, against 0.75 for a pure doublet), which makes CCSD(T) and B2GP-PLYP-D3(BJ) less sure."]}, "run_times": ["ωB97X-D3(BJ) relaxations of a neutral species, with its vibrations, and its single points in four functionals and with spin–orbit coupling, and its ions at that structure, its Hartree–Fock orbitals and its dipole in small fields, in PySCF, 5 runs (1 to 5 atoms): 6 to 464 s each on 4 vCPUs (AMD EPYC, Intel Xeon).", "CCSD(T) in a quadruple-zeta basis, in PySCF, 15 runs (4 to 5 atoms): 43 to 252 s each on 8 vCPUs (AMD EPYC, Intel Xeon).", "search over the ions' shapes, conformers and spins, with the learned potential OrbMol-v2, 3 runs (4 to 5 atoms): 28 to 39 s each on 4 vCPUs (AMD EPYC).", "ωB97X-D3(BJ) relaxations of a cation, with its vibrations, and its single points in four functionals and with spin–orbit coupling, in PySCF, 5 runs (1 to 5 atoms): 4 to 448 s each on 4 vCPUs (AMD EPYC).", "ωB97X-D3(BJ) relaxations of an anion, with its vibrations, and its single points in four functionals and with spin–orbit coupling, in PySCF, 5 runs (1 to 5 atoms): 4 to 720 s each on 4 vCPUs (AMD EPYC, Intel Xeon).", "search over shapes, conformers and spins, with the learned potential OrbMol-v2 (4 atoms): 30 s on 4 vCPUs (AMD EPYC).", "CCSD(T) in a quadruple-zeta basis, in PySCF, 6 runs (1 atoms): 4 to 10 s each on 4 vCPUs (AMD EPYC)."]}